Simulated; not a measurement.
{"formula": "RbRuF6", "space_group": "R-3m", "property": "orbital make-up of the electronic states", "method": {"name": "r²SCAN, with Löwdin's projections of the states", "program": "our DFT code", "known_error": "In our tests on 61 crystals, our DFT code and VASP agreed within 0.05 eV on a centre and 1 point on a share nine times in ten, but another choice of orbitals often changes a share by 10 to 60% of itself, and typically moves a centre by 0.1 eV, or by 0.3 for an early metal's d and 0.7 for a metal's p."}, "notes": ["Our DFT code projects the states on free atoms' orbitals, made orthogonal by Löwdin's method, and our own script averages over energy, so counts and shares are approximate.", "A shell's centre is the mean energy of the middle 80% of its filled states, over all its element's atoms, and its marks are the means around their 10% and 90% points. Its count includes its share of the bonds, so a formally empty shell has one too.", "What a shell has below the lowest energy that is counted, as in the 2s bands of N, O and F, is left out, so its count can be short.", "Energies are from the valence-band top, and states are counted down to −12 eV, or −17 for Rb 4p. A shell may have gaps between its marks, so its centre is a mean and needn't be a level. Weight in a distant band can pull a mark far out, and the centre too.", "The shares of the highest filled and the lowest empty state are means over any states that are degenerate with them. Those within 0.3 eV can differ, since a flatter band nearby can outweigh that state.", "The rest of the states lies in shells that aren't named, such as most elements' outer s, or in no orbital, as between the atoms. Most metals' empty p shells aren't projected on, so their neighbours' counts and shares take in part of that weight.", "These states are calculated without spin–orbit coupling, which would split Rb 4p.", "The remaining notes are on the crystal's structure and ground state.", "r²SCAN can choose the wrong magnetic order, or give one to a crystal that really has none."], "caution": "The crystal's structure or ground state is in some doubt; see the notes after the results.", "values": {"filled_shells": {"Rb 4p": {"electrons_per_atom": 6.0, "centre_eV": -7.22, "lower_mark_eV": -7.3, "upper_mark_eV": -6.6}, "Ru 4d": {"electrons_per_atom": 5.2, "centre_eV": -4.09, "lower_mark_eV": -5.9, "upper_mark_eV": 0.0}, "F 2p": {"electrons_per_atom": 5.5, "centre_eV": -2.78, "lower_mark_eV": -5.2, "upper_mark_eV": -1.3}}, "shares_within_0.3_eV_of_the_valence_band_top_percent": {"F 2p": 53, "Ru 4d": 45, "the rest": 2}, "shares_within_0.3_eV_of_the_conduction_band_bottom_percent": {"Ru 4d": 66, "F 2p": 31, "the rest": 2}, "shares_of_the_highest_filled_state_percent": {"F 2p": 54, "Ru 4d": 44, "the rest": 2}, "shares_of_the_lowest_empty_state_percent": {"Ru 4d": 67, "F 2p": 31, "the rest": 2}}, "structure": {"cell": {"a": 7.708, "c": 7.566}, "sites": [["Rb", "3a", 0, 0, 0], ["Ru", "3b", 0, 0, 0.5], ["F", "18h", 0.113, 0.887, 0.6456]], "relaxed_in": "r²SCAN", "starting_structure": "a calculated one from the Materials Project"}, "ground_state": {"method": "r²SCAN", "program": "our DFT code", "energy_above_hull_meV_per_atom": 0, "magnetic_order": "antiferromagnetic"}, "notes_on_the_results": {"notes": ["The highest energy at which Rb 4p holds most of the states is −7.13 eV, and the next band begins 1.10 eV above that.", "The remaining notes are on the crystal's structure and ground state.", "Without a U, the gap in r²SCAN of a compound with moments on an open d shell can be several times too narrow.", "The ground state leaves out spin–orbit coupling, which is strong on Ru, and can change or remove the moments, and with them the order and any gap."]}, "run_times": {"this_property": ["Our DFT code, r²SCAN single point with density of states (16 atoms, 4×4×4 k-mesh, 9×9×9 k-mesh for the density of states, spin-polarised): 16 s on 16 vCPUs (AMD EPYC)."]}}